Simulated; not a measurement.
{"formula": "Ca2Pd5Si3", "space_group": "Ibam", "property": "relaxed structure and formation energy", "method": {"name": "r²SCAN", "program": "dft", "known_error": "On alloys and other crystals with few anions or none in our tests, it missed measured formation enthalpies by 0.05 eV per atom and volumes by 1.5% on average. Its competing phases and elements may have used any of our builds. Put on one zero, their energies agreed within 0.13 meV per atom in nine of ten, but about one magnetic run in fifty ended in another state."}, "notes": ["The hull is built from a list of measured and predicted phases of these elements, in the same method. Most of those were relaxed by a learned potential and then loosely by DFT, which in a few left the potential's cell as it was.", "In our tests the cohesive energies of 22 transition metals missed by 0.4 eV per atom on average, and a compound carries its elements' errors in proportion.", "The states at the Fermi level are averaged over about 0.1 eV.", "A label such as Pd1 counts that element's sites, in the structure's order.", "The formation energy is relative to fcc Ca, fcc Pd (ferromagnetic in r²SCAN, unlike the real metal; the moments lower that metal by about 10 meV per Pd atom) and diamond Si.", "Our list of phases has no other structure of this formula, so none was compared."], "values": {"formation_energy_eV_per_atom": -0.769, "energy_above_hull_meV_per_atom": 58, "cohesive_energy_eV_per_atom": 4.64, "band_gap_eV": 0.0, "states_at_fermi_level_per_eV_per_atom": 0.38, "unenhanced_sommerfeld_coefficient_mJ_per_K2_per_mol_of_atoms": 0.89, "density_g_per_cm3": 6.42, "volume_Å3_per_atom": 18.0, "magnetic_order": "none", "dimensions_of_bonding": 3, "is_polar": false, "nearest_neighbours_Å": {"Pd–Si": 2.35, "Ca–Pd": 3.09}, "neighbours": {"Ca": "11 Pd at 3.09 to 3.53 Å and 7 Si at 3.23 to 3.51 Å", "Pd1": "4 Si at 2.46 Å, 4 Pd (2 at 2.84 and 2 at 3.13 Å) and 4 Ca at 3.26 Å", "Pd2": "2 Si at 2.36 Å (111° apart), 5 Pd (2 at 2.78, 1 at 2.84 and 2 at 3.13 Å) and 4 Ca (2 at 3.09 and 2 at 3.27 Å)", "Pd3": "3 Si (1 at 2.35 and 2 at 2.38 Å), 2 Pd at 2.78 Å and 5 Ca at 3.16 to 3.53 Å", "Si1": "4 Pd at 2.38 Å, 2 Si at 3.13 Å and 4 Ca at 3.23 Å", "Si2": "5 Pd (1 at 2.35, 2 at 2.36 and 2 at 2.46 Å) and 4 Ca (1 at 3.24, 1 at 3.34 and 2 at 3.36 Å) [1 more Ca at 3.51 Å]"}, "lowest_mixture_of_other_formulas": [{"formula": "CaPd3Si2", "space_group": "Imm2", "share_of_atoms": 0.6, "formation_energy_eV_per_atom": -0.814, "structure_is_by_analogy": true}, {"formula": "CaPd2Si", "space_group": "Pnma", "share_of_atoms": 0.4, "formation_energy_eV_per_atom": -0.846, "structure_is_from": "OQMD"}], "energy_above_that_mixture_meV_per_atom": 58}, "structure": {"cell": {"a": 9.368, "b": 12.266, "c": 6.267}, "sites": [["Ca", "8j", 0.2518, 0.1314, 0], ["Pd", "4a", 0, 0, 0.25], ["Pd", "8g", 0, 0.2318, 0.25], ["Pd", "8j", 0.1276, 0.3912, 0], ["Si", "4b", 0.5, 0, 0.25], ["Si", "8j", 0.1224, 0.8775, 0]], "relaxed_in": "r²SCAN", "before_relaxation": {"source": "a calculated one from the Alexandria database", "space_group": "Ibam", "cell": {"a": 9.277, "b": 12.203, "c": 6.506}, "sites": [["Ca", "8j", 0.2498, 0.133, 0], ["Pd", "4a", 0, 0, 0.25], ["Pd", "8g", 0, 0.2343, 0.25], ["Pd", "8j", 0.1275, 0.3944, 0], ["Si", "4b", 0.5, 0, 0.25], ["Si", "8j", 0.1177, 0.8776, 0]]}}, "notes_on_the_results": {"notes": ["DFT reaches this structure both by itself and after a learned potential has taken the relaxation's first steps. No distortion of lower symmetry was looked for, except any that an order of spins or orbitals brings, so the crystal may be unstable against one.", "No lower state came from starting with parallel spins."]}, "run_times": {"relaxation_and_ground_state": ["The learned potential PET-MAD, first guess at the structure, which DFT may not use (20 atoms): 15 s on 4 vCPUs (AMD EPYC).", "r²SCAN single point, 3 runs (20 atoms): from 25 s (96 k-points, light settings) to 42 s (32 k-points, spin-polarised) on 4 vCPUs (Intel Xeon), summing to 99 s.", "r²SCAN single point, 3 runs (20 atoms): from 9 s to 15 s (both of those: 96 k-points, spin-polarised, light settings) on 16 vCPUs, summing to 35 s.", "r²SCAN relaxation, 2 runs (20 atoms): 11 s (45 k-points, 4 steps) and 13 s (135 k-points, 7 steps) on 16 vCPUs.", "r²SCAN single point with band energies (20 atoms, 160 k-points, bands at 123 k-points): 49 s on 16 vCPUs (Intel Xeon).", "Together these used 36 vCPU-minutes."]}}